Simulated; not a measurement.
{"material": "amorphous SiO₂/largely crystalline HfO₂ with an oxide layer of 75% Y and 25% Nb", "family": "dipole layers between amorphous silica and largely crystalline hafnia", "design": {"dopant": "Nb", "codopant": "Y", "share": 75}, "added_cations_1e14_per_cm2": {"Nb": 1.81, "Y": 5.44}, "method": "Learned potentials made this structure. NEP89 quenched the two films, and PET-MAD relaxed them, and then, with every mass set to 25 u, melted the middle of the stack at 5000 K, held it at 3200 K for 4.5 ps, cooled it to 1400 K in 9 ps and then to 100 K, and relaxed it. r²SCAN at 500 eV (PAW, Γ point, dipole correction) then relaxed it for up to 12 steps, towards 0.12 eV/Å. Atoms tagged 0 stayed where the potentials put them, and those tagged 2 moved as one body. The undoped stacks' and crystalline oxides' values were calculated beforehand in the DFT code, with the same PAW files. A threshold shift is the vacuum step of a blank, which is the same stack with a layer of HfO₂, less this stack's.", "check_against_measurements": "This method missed its check: for six elements, differences between mean shifts were 0.32 V off, where 0.25 was allowed and predicting no change gives 0.44. That supports a large change's direction, and not its size. The other quantities are unchecked. No measured shift was compared for Nb. Measured with Y alone, in other stacks: −0.14 V for 0.1 nm of its oxide, and −0.22 V for 0.7 nm (Zheng et al., IEEE Transactions on Electron Devices, 2022).", "limits": "There is no silicon channel, gate metal or fixed charge, and the layer was put at the interface by hand. The potentials have no explicit long-range electrostatics. PET-MAD's energies favour large dipoles more than r²SCAN's do, so it probably exaggerates differences between layers. The slab's free faces can set its gap. The melt's height is fixed by an assumed volume for each oxide, which the added thickness mostly repeats.", "note": "This is one small glass. Its step scatters from glass to glass by 0.6 to 1.2 V, depending on the layer, so only the mean of many is a prediction. A state's shares are as the DFT code divides it among the atoms, and another division would give other shares.", "zero_of_the_shifts": "The blank only adds HfO₂ to HfO₂, which should shift nothing, yet its vacuum step lies 0.26 ± 0.05 V from that of the stack with no layer, for an unknown cause. So the zero of these shifts is unsure by about that much, and those from the blank were mostly more negative than the measured ones.", "threshold_shift_of_all_cells_V": {"mean": -0.374, "standard_error": 0.071, "cells": 128, "mean_from_the_stack_with_no_layer": -0.109}, "r2SCAN": {"vacuum_step_hafnia_less_silica_eV": -0.659, "slab_gap_eV": 3.786, "highest_filled_state_shares": {"Si": 0.0, "O": 0.95, "Hf": 0.05, "Y": 0.0, "Nb": 0.0}, "lowest_empty_state_shares": {"Si": 0.03, "O": 0.33, "Hf": 0.04, "Y": 0.04, "Nb": 0.56}, "threshold_shift_V": -0.82, "largest_force_left_eV_per_angstrom": 0.24, "dopants": {"Nb": {"effective_coordination_number": 4.17, "oxygen_bond_angstrom": 1.903, "share_of_its_oxygens_on_Si": 0.33, "share_of_its_oxygens_on_Hf": 0.44}, "Y": {"effective_coordination_number": 5.38, "oxygen_bond_angstrom": 2.263, "share_of_its_oxygens_on_Si": 0.5, "share_of_its_oxygens_on_Hf": 0.54}}, "Si_O_Si_bridges": 40, "oxygens_on_one_Si": 16, "O_O_bonds": 0}, "structure_from_the_learned_potentials": {"cell_angstrom": [10.5, 10.5, 29.0], "elements": "Si O Si O O O O O O Si O O Si O O O Si O O O Si O O O Si O O O O O Si O Si Si Si Si Si Si O O O O O Si Si O O O Si O O Si O Si Si O O Si O Si O O O O Si O O O O O Si O O Hf O O O O O O O O Hf Hf O Hf O O Hf O O O O O O O O O Hf Hf Hf Hf Hf Hf Hf O Hf O O O O O Hf Hf Hf Hf O O O Hf O O O Hf O O O Hf O O O O O Hf Hf O O O O Hf O Hf O O O O O O Y O O O O Y Nb Y O O Y O O Nb Y O Y O", "tags": "0010100110000100011111110000010100001110001101101101011001100100011011102112212211121121212121122212121112211112112122112222112222121221121212211111111111111111111111", "positions_angstrom": [[4.132, 8.754, 5.76], [2.688, 8.373, 5.058], [9.424, 9.701, 11.771], [7.721, 10.191, 6.121], [10.177, 10.186, 13.159], [3.812, 10.216, 6.368], [1.936, 1.716, 5.878], [4.518, 2.47, 10.034], [10.356, 9.832, 15.963], [5.612, 3.394, 6.472], [0.353, 2.418, 7.968], [10.269, 0.332, 6.474], [8.254, 7.881, 8.295], [9.417, 2.814, 10.158], [8.756, 3.938, 7.73], [3.432, 5.638, 8.178], [9.342, 2.672, 8.561], [4.297, 10.259, 9.824], [1.042, 7.352, 12.688], [6.224, 4.644, 13.492], [4.014, 8.826, 10.585], [7.1, 4.8, 9.731], [6.881, 2.34, 10.466], [1.492, 6.852, 10.042], [0.407, 1.832, 6.43], [3.043, 1.366, 8.148], [9.001, 9.326, 8.278], [4.945, 4.82, 6.048], [0.233, 7.231, 5.379], [0.03, 8.958, 10.851], [9.237, 6.753, 5.818], [3.81, 7.743, 9.426], [8.638, 3.799, 6.103], [2.546, 6.866, 8.803], [3.883, 5.871, 6.623], [1.753, 7.31, 5.905], [1.281, 7.99, 11.239], [6.94, 5.525, 14.7], [5.246, 8.702, 11.586], [9.83, 2.774, 5.602], [2.514, 5.866, 5.728], [5.71, 3.415, 8.076], [8.367, 2.549, 12.66], [2.638, 4.974, 17.206], [7.04, 8.724, 5.902], [5.974, 5.416, 15.968], [0.163, 2.502, 19.61], [8.46, 1.379, 8.084], [5.938, 3.573, 9.81], [8.748, 0.464, 11.042], [4.424, 7.41, 6.648], [7.667, 5.988, 10.679], [5.634, 8.903, 5.098], [5.344, 5.41, 12.238], [8.332, 2.048, 11.117], [9.16, 6.843, 7.441], [8.917, 5.226, 5.39], [4.011, 1.207, 9.371], [7.998, 7.296, 9.749], [3.354, 1.25, 6.579], [6.888, 8.104, 7.424], [8.875, 5.628, 11.673], [7.098, 3.296, 5.806], [4.581, 2.198, 6.068], [8.854, 0.055, 7.234], [8.088, 9.617, 14.696], [6.442, 0.248, 12.839], [1.863, 7.658, 7.525], [5.114, 4.333, 11.089], [2.596, 8.953, 11.341], [9.525, 10.34, 14.638], [8.114, 7.74, 5.155], [9.056, 1.495, 23.888], [8.789, 3.252, 19.69], [7.955, 1.435, 20.314], [6.247, 1.492, 23.938], [9.057, 4.997, 23.885], [9.923, 7.769, 18.46], [1.317, 3.244, 22.126], [3.812, 8.493, 23.889], [4.867, 8.614, 20.321], [7.922, 6.187, 17.748], [3.586, 10.091, 19.735], [10.351, 10.242, 23.514], [7.158, 3.493, 18.375], [4.259, 9.059, 16.154], [3.807, 1.5, 23.884], [2.67, 8.011, 15.548], [7.684, 1.494, 22.415], [1.362, 5.981, 17.185], [3.848, 6.743, 21.929], [4.958, 2.996, 17.379], [9.063, 8.495, 23.888], [3.218, 9.002, 17.999], [5.901, 8.276, 17.042], [3.804, 4.997, 23.889], [6.246, 4.993, 23.939], [3.842, 3.25, 21.929], [6.003, 5.096, 17.881], [5.101, 6.744, 23.515], [6.28, 8.73, 18.967], [2.436, 4.995, 22.413], [1.94, 3.21, 19.82], [8.887, 6.596, 19.689], [3.746, 6.851, 19.861], [6.567, 3.244, 22.125], [10.354, 6.744, 23.51], [6.866, 1.726, 15.773], [8.774, 1.641, 18.05], [0.31, 10.472, 18.436], [2.72, 1.42, 20.209], [9.093, 3.243, 21.931], [9.852, 5.395, 16.916], [0.01, 1.439, 16.919], [7.684, 4.994, 22.414], [6.612, 1.617, 17.648], [9.096, 10.242, 21.931], [0.997, 4.994, 23.936], [5.389, 0.161, 18.843], [9.094, 10.425, 19.457], [0.997, 1.493, 23.942], [6.253, 8.495, 23.94], [6.57, 10.243, 22.122], [5.096, 3.244, 23.512], [3.862, 5.708, 18.008], [8.402, 4.84, 14.992], [6.572, 6.745, 22.128], [5.104, 10.242, 23.513], [1.32, 10.244, 22.126], [3.847, 10.241, 21.932], [2.424, 8.388, 20.294], [9.097, 6.745, 21.928], [3.051, 4.508, 15.72], [2.439, 8.495, 22.415], [2.433, 1.494, 22.415], [2.559, 5.118, 20.305], [5.746, 6.612, 19.253], [1.323, 6.746, 22.12], [10.234, 3.498, 16.459], [10.347, 3.243, 23.515], [1.845, 1.665, 16.118], [7.688, 8.494, 22.416], [1.003, 8.492, 23.938], [7.947, 8.506, 20.195], [9.9, 7.083, 15.748], [8.34, 8.588, 12.262], [4.288, 0.55, 16.299], [9.942, 4.98, 18.951], [2.409, 6.212, 14.201], [7.33, 7.06, 14.33], [4.035, 6.042, 12.86], [5.246, 8.812, 14.402], [4.234, 2.471, 14.367], [9.832, 3.393, 14.163], [6.472, 8.965, 13.034], [9.544, 6.674, 13.409], [0.546, 5.083, 13.979], [7.8, 9.863, 18.021], [8.129, 8.225, 16.38], [7.828, 4.97, 20.364], [9.585, 1.407, 15.054], [3.622, 2.337, 16.058], [6.337, 2.198, 13.79], [2.342, 3.543, 17.941], [1.091, 8.42, 17.211], [6.431, 6.482, 11.673]]}, "structure_after_r2SCAN": {"cell_angstrom": [10.5, 10.5, 29.0], "elements": "Si O Si O O O O O O Si O O Si O O O Si O O O Si O O O Si O O O O O Si O Si Si Si Si Si Si O O O O O Si Si O O O Si O O Si O Si Si O O Si O Si O O O O Si O O O O O Si O O Hf O O O O O O O O Hf Hf O Hf O O Hf O O O O O O O O O Hf Hf Hf Hf Hf Hf Hf O Hf O O O O O Hf Hf Hf Hf O O O Hf O O O Hf O O O Hf O O O O O Hf Hf O O O O Hf O Hf O O O O O O Y O O O O Y Nb Y O O Y O O Nb Y O Y O", "tags": "0010100110000100011111110000010100001110001101101101011001100100011011102112212211121121212121122212121112211112112122112222112222121221121212211111111111111111111111", "positions_angstrom": [[4.132, 8.754, 5.76], [2.688, 8.373, 5.058], [9.309, 9.706, 11.748], [7.721, 10.191, 6.121], [10.087, 10.032, 13.168], [3.812, 10.216, 6.368], [1.936, 1.716, 5.878], [4.487, 2.433, 10.016], [10.154, 9.998, 15.951], [5.612, 3.394, 6.472], [0.353, 2.418, 7.968], [10.269, 0.332, 6.474], [8.254, 7.881, 8.295], [9.395, 2.854, 10.152], [8.756, 3.938, 7.73], [3.432, 5.638, 8.178], [9.342, 2.672, 8.561], [4.166, 10.239, 9.907], [0.812, 7.263, 12.574], [5.93, 4.841, 13.428], [3.859, 8.811, 10.664], [7.025, 4.8, 9.721], [6.855, 2.295, 10.325], [1.414, 6.826, 9.973], [0.407, 1.832, 6.43], [3.043, 1.366, 8.148], [9.001, 9.326, 8.278], [4.945, 4.82, 6.048], [0.233, 7.231, 5.379], [-0.152, 8.913, 10.79], [9.237, 6.753, 5.818], [3.774, 7.727, 9.491], [8.638, 3.799, 6.103], [2.546, 6.866, 8.803], [3.883, 5.871, 6.623], [1.753, 7.31, 5.905], [1.1, 7.939, 11.156], [6.619, 5.72, 14.614], [5.006, 8.724, 11.758], [9.83, 2.774, 5.602], [2.514, 5.866, 5.728], [5.71, 3.415, 8.076], [8.132, 2.694, 12.56], [2.326, 5.08, 17.084], [7.04, 8.724, 5.902], [5.638, 5.739, 15.867], [-0.172, 2.631, 19.07], [8.46, 1.379, 8.084], [5.899, 3.548, 9.777], [8.762, 0.546, 11.065], [4.424, 7.41, 6.648], [7.511, 6.021, 10.673], [5.634, 8.903, 5.098], [5.102, 5.512, 12.105], [8.268, 2.097, 11.075], [9.16, 6.843, 7.441], [8.917, 5.226, 5.39], [3.946, 1.171, 9.4], [7.982, 7.276, 9.735], [3.354, 1.25, 6.579], [6.888, 8.104, 7.424], [8.604, 5.693, 11.805], [7.098, 3.296, 5.806], [4.581, 2.198, 6.068], [8.854, 0.055, 7.234], [7.896, 9.808, 14.588], [6.274, 0.47, 12.589], [1.863, 7.658, 7.525], [5.093, 4.206, 11.157], [2.392, 8.924, 11.305], [9.391, 10.441, 14.591], [8.114, 7.74, 5.155], [8.694, 1.442, 23.733], [8.411, 3.197, 19.447], [7.749, 1.394, 20.138], [5.885, 1.44, 23.783], [8.695, 4.945, 23.73], [9.684, 8.106, 18.84], [0.955, 3.191, 21.971], [3.45, 8.441, 23.734], [4.427, 8.576, 20.151], [7.628, 6.392, 17.66], [3.243, 10.15, 19.575], [9.989, 10.189, 23.36], [6.956, 3.604, 18.045], [3.894, 9.322, 16.087], [3.445, 1.447, 23.729], [2.466, 8.123, 15.424], [7.322, 1.442, 22.26], [1.042, 6.074, 17.064], [3.486, 6.69, 21.774], [4.722, 3.292, 17.162], [8.701, 8.443, 23.733], [2.67, 9.586, 17.716], [5.312, 8.292, 17.007], [3.442, 4.945, 23.734], [5.884, 4.94, 23.784], [3.48, 3.198, 21.774], [5.711, 5.205, 17.747], [4.739, 6.691, 23.36], [5.892, 8.747, 18.878], [2.074, 4.942, 22.258], [1.586, 3.213, 19.631], [8.551, 6.627, 19.607], [3.412, 6.802, 19.749], [6.205, 3.192, 21.97], [9.992, 6.691, 23.355], [6.677, 2.297, 15.294], [8.321, 1.535, 17.708], [-0.018, 10.58, 18.401], [2.314, 1.43, 20.07], [8.731, 3.19, 21.776], [9.533, 5.493, 16.761], [-0.29, 1.555, 16.929], [7.322, 4.942, 22.259], [6.256, 1.851, 17.098], [8.734, 10.19, 21.776], [0.635, 4.942, 23.781], [5.048, 0.139, 18.791], [8.758, 10.222, 19.29], [0.635, 1.44, 23.787], [5.891, 8.443, 23.785], [6.208, 10.19, 21.968], [4.734, 3.192, 23.358], [3.536, 5.842, 17.849], [8.083, 5.102, 14.974], [6.21, 6.693, 21.973], [4.742, 10.19, 23.358], [0.958, 10.192, 21.971], [3.485, 10.188, 21.777], [2.064, 8.319, 20.0], [8.735, 6.693, 21.773], [2.76, 4.617, 15.589], [2.077, 8.443, 22.26], [2.071, 1.442, 22.26], [2.193, 5.076, 20.154], [5.426, 6.568, 19.209], [0.961, 6.693, 21.966], [9.868, 3.577, 16.384], [9.985, 3.19, 23.36], [1.672, 1.694, 16.082], [7.326, 8.442, 22.261], [0.641, 8.44, 23.783], [7.484, 8.466, 20.128], [9.495, 7.351, 15.822], [8.108, 8.701, 12.178], [4.402, 0.896, 16.245], [9.622, 5.126, 18.775], [2.174, 6.326, 14.136], [6.991, 7.233, 14.139], [3.722, 6.088, 12.624], [5.194, 9.263, 14.5], [3.815, 2.554, 14.134], [9.426, 3.547, 14.152], [6.322, 9.245, 13.039], [9.298, 6.858, 13.465], [0.176, 5.298, 14.248], [7.471, 9.675, 17.852], [7.528, 8.283, 16.166], [7.506, 4.905, 20.198], [9.528, 1.522, 14.863], [3.32, 2.519, 15.88], [5.886, 2.484, 13.324], [2.137, 3.62, 17.796], [0.699, 8.575, 17.285], [6.154, 6.543, 11.445]]}, "run_times": ["melt and quench of 2 cells with the learned potential PET-MAD, 64 runs (166 atoms): 2,129 to 5,341 s each on 4 vCPUs (AMD EPYC, Intel Xeon).", "r²SCAN relaxation, 128 runs (166 atoms): 112 to 781 s each on 16 vCPUs (AMD EPYC, Intel Xeon).", "HSE06 single point, 4 runs (166 atoms): 390 to 720 s each on 16 vCPUs (AMD EPYC, Intel Xeon)."]}